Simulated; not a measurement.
{"formula": "Li2B2O4(OH)4", "space_group": "P2_1/c", "property": "band gap", "method": {"name": "HSE06, without phonons or spin–orbit coupling, but for the values that name the coupling", "program": "dft"}, "notes": ["Coordinates of k are in the reciprocal axes of the conventional cell."], "values": {"band_gap_eV": 6.09, "gap_type": "direct", "valence_top_at": "zone-boundary point k = (0.5, 0, 0)", "conduction_bottom_at": "zone-boundary point k = (0.5, 0, 0)", "least_direct_gap_eV": 6.09, "band_gap_with_spin_orbit_eV": 6.09}, "structure": {"cell": {"a": 6.954, "b": 7.775, "c": 4.987, "beta": 98.92}, "sites": [["Li", "4e", 0.0971, 0.1744, 0.0623], ["H", "4e", 0.3439, 0.7207, 0.2603], ["H", "4e", 0.3963, 0.1339, 0.4149], ["B", "4e", 0.2004, 0.5332, 0.0287], ["O", "4e", 0.0528, 0.6235, 0.8231], ["O", "4e", 0.1046, -0.0006, 0.7719], ["O", "4e", 0.2557, 0.127, 0.415], ["O", "4e", 0.3565, 0.6537, 0.0985]], "relaxed_in": "r²SCAN+rVV10", "starting_structure": "a measured one from the Crystallography Open Database"}, "ground_state": {"method": "r²SCAN+rVV10", "program": "dft", "energy_above_hull_meV_per_atom": 97, "band_gap_eV": 4.41, "magnetic_order": "none"}, "notes_on_the_results": {"notes": ["The valence bands are as high at Γ, to within 0.01 eV.", "Spin–orbit coupling doesn't change the gap in r²SCAN on this structure, and so is taken not to change HSE06's."], "on_the_method": {"known_error": "In our tests on 19 crystals other than halides to which it gave over 6 eV, HSE06 missed the measured gap, mostly an edge of absorption, by 0.65 eV on average, and was usually too narrow."}}, "run_times": {"this_property": ["HSE06 single point with band energies (32 atoms, 20 k-points, bands at 6 k-points): 12 s on 16 vCPUs (AMD EPYC).", "r²SCAN single point, 2 runs (32 atoms): 8 s (45 k-points) and 12 s (144 k-points) on 4 vCPUs.", "r²SCAN single point with band energies, 2 runs (32 atoms, 45 k-points): 7 s (bands at 10 k-points) and 14 s (bands at 67 k-points) on 4 vCPUs (AMD EPYC).", "r²SCAN+SOC single point with band energies (32 atoms, 45 k-points, with a search for the band edges over many further k-points): 12 s on 16 vCPUs (AMD EPYC).", "Together these used 9.1 vCPU-minutes.", "Of these, the runs added for a study of the band edges with spin–orbit coupling (methods run: r²SCAN, r²SCAN+SOC) used 5.9 vCPU-minutes.", "A calculation may also rest on runs that weren't added for it."]}}